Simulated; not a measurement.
{"formula": "SrYSi4N7", "space_group": "P6_3mc", "property": "phonon spectrum", "method": {"name": "harmonic phonons by finite displacements in r²SCAN", "program": "Our DFT code for the forces and phonopy 4.13 for the dynamical matrices, with our own scripts for the force constants, their interpolation and the sums", "known_error": "In our tests of r²SCAN, 11 of 136 crystals with a measured structure had an imaginary mode, and in 7 crystals whose lowest mode was at 20i to 73i cm⁻¹, VASP's lay within 9 cm⁻¹ of it. Those tests had phonopy's usual interpolation, and not this one, which hasn't been tested against measurement. It's least sure for the softest sound waves, which it can make too stiff or too soft, above all in layers, chains or molecules."}, "notes": ["The force constants are from frozen waves at 4 distinct wavevectors, on a superlattice that is at least 12 Å across.", "The LO–TO splitting is from Born charges and ε∞ found by perturbation theory in our DFT code with r²SCAN.", "The optical frequencies at Γ are without the shift of the longitudinal modes.", "The zone's boundary is listed only where a wave doubles the cell.", "A negative frequency is an imaginary one.", "The remaining notes are on the crystal's structure and ground state.", "The gap in r²SCAN is typically 20 to 30% too narrow, by our tests."], "caution": "Some of these results are doubtful; see the notes after them.", "structure": {"cell": {"a": 6.017, "c": 9.812}, "sites": [["Sr", "2b", "1/3", "2/3", 0], ["Y", "2b", "1/3", "2/3", 0.3696], ["Si", "2a", 0, 0, 0.4463], ["Si", "6c", 0.1738, 0.8262, 0.6791], ["N", "2a", 0, 0, 0.2556], ["N", "6c", 0.1527, 0.8473, 0.5065], ["N", "6c", 0.4882, 0.5118, 0.7309]], "relaxed_in": "r²SCAN", "starting_structure": "a calculated one from the Materials Project"}, "values": {"has_imaginary_modes": true, "most_imaginary_frequency_cm-1": -56, "most_imaginary_at": "Γ", "highest_frequency_cm-1": 1074, "optical_frequencies_at_gamma_cm-1": [-56, 80, 88, 88, 105, 105, 113, 117, 136, 136, 178, 178, 191, 191, 215, 225, 225, 241, 256, 256, 291, 291, 293, 333, 333, 342, 343, 390, 390, 401, 401, 426, 439, 445, 445, 449, 449, 505, 505, 520, 529, 529, 543, 543, 572, 577, 577, 600, 636, 679, 710, 752, 752, 763, 763, 797, 805, 805, 810, 815, 815, 815, 872, 872, 891, 905, 905, 918, 918, 967, 967, 968, 968, 999, 1064], "highest_longitudinal_frequency_at_gamma_cm-1": 1074, "frequencies_at_zone_boundary_cm-1": {"M": [35, 71, 89, 97, 100, 107, 110, 116, 155, 157, 166, 172, 179, 183, 190, 202, 204, 226, 236, 253, 257, 261, 287, 298, 304, 319, 323, 346, 358, 365, 382, 387, 390, 394, 438, 439, 459, 475, 481, 486, 488, 497, 508, 518, 522, 547, 554, 570, 581, 582, 585, 613, 668, 718, 741, 748, 751, 760, 779, 785, 796, 801, 802, 807, 878, 883, 887, 903, 909, 914, 950, 964, 968, 969, 1002, 1021, 1024, 1032], "A": [41, 41, 74, 74, 74, 74, 112, 112, 115, 115, 115, 115, 169, 169, 181, 181, 181, 181, 241, 241, 241, 241, 260, 260, 315, 315, 315, 315, 342, 342, 395, 395, 395, 395, 448, 448, 448, 448, 465, 465, 514, 514, 514, 514, 538, 538, 563, 563, 563, 563, 627, 627, 713, 713, 758, 758, 758, 758, 810, 810, 810, 810, 810, 810, 872, 872, 879, 879, 912, 912, 912, 912, 967, 967, 967, 967, 1070, 1070], "L": [69, 69, 94, 94, 107, 107, 113, 113, 147, 147, 158, 158, 188, 188, 190, 190, 223, 223, 238, 238, 256, 256, 303, 303, 319, 319, 333, 333, 351, 351, 382, 382, 389, 389, 436, 436, 480, 480, 481, 481, 500, 500, 503, 503, 540, 540, 566, 566, 577, 577, 598, 598, 690, 690, 746, 746, 754, 754, 786, 786, 800, 800, 801, 801, 884, 884, 894, 894, 909, 909, 956, 956, 968, 968, 1011, 1011, 1030, 1030]}, "dispersion_cm-1": {"(ζ, 0, 0)": {"ζ = 0": [-56, 0, 0, 0, 80, 88, 88, 105, 113, 117, 125, 136, 136, 178, 178, 191, 197, 215, 225, 236, 241, 256, 256, 291, 291, 293, 333, 342, 343, 346, 390, 390, 401, 426, 436, 439, 445, 446, 449, 449, 505, 515, 520, 529, 529, 543, 543, 572, 577, 598, 600, 636, 679, 710, 752, 753, 763, 763, 797, 805, 811, 815, 815, 815, 851, 872, 872, 891, 905, 905, 918, 957, 967, 967, 968, 999, 1043, 1064], "ζ = 1/4*": [53, 61, 75, 76, 95, 105, 106, 109, 122, 125, 149, 154, 166, 174, 185, 205, 210, 211, 236, 236, 249, 254, 260, 274, 296, 330, 335, 344, 346, 357, 381, 384, 395, 416, 436, 444, 456, 460, 464, 469, 490, 499, 511, 525, 540, 545, 555, 567, 579, 584, 608, 611, 674, 713, 747, 753, 757, 765, 786, 797, 797, 800, 811, 813, 869, 877, 878, 893, 905, 917, 933, 960, 968, 968, 986, 1006, 1037, 1049], "ζ = 1/2": [35, 71, 89, 97, 100, 107, 110, 116, 155, 157, 166, 172, 179, 183, 190, 202, 204, 226, 236, 253, 257, 261, 287, 298, 304, 319, 323, 346, 358, 365, 382, 387, 390, 394, 438, 439, 459, 475, 481, 486, 488, 497, 508, 518, 522, 547, 554, 570, 581, 582, 585, 613, 668, 718, 741, 748, 751, 760, 779, 785, 796, 801, 802, 807, 878, 883, 887, 903, 909, 914, 950, 964, 968, 969, 1002, 1021, 1024, 1032]}, "(ζ, ζ, 0)": {"ζ = 0": [-56, 0, 0, 0, 80, 88, 88, 105, 113, 117, 125, 136, 136, 178, 178, 191, 197, 215, 225, 236, 241, 256, 256, 291, 291, 293, 333, 342, 343, 346, 390, 390, 401, 426, 436, 439, 445, 446, 449, 449, 505, 515, 520, 529, 529, 543, 543, 572, 577, 598, 600, 636, 679, 710, 752, 753, 763, 763, 797, 805, 811, 815, 815, 815, 851, 872, 872, 891, 905, 905, 918, 957, 967, 967, 968, 999, 1043, 1064], "ζ = 1/3*": [45, 82, 96, 98, 98, 103, 103, 152, 160, 160, 171, 171, 182, 185, 208, 208, 215, 220, 220, 243, 266, 266, 288, 288, 299, 330, 330, 358, 358, 361, 384, 384, 391, 405, 449, 449, 457, 457, 463, 463, 470, 499, 523, 523, 542, 559, 560, 560, 567, 567, 605, 605, 665, 711, 749, 749, 769, 769, 770, 777, 786, 794, 803, 803, 882, 882, 892, 892, 923, 923, 950, 957, 975, 975, 1009, 1009, 1021, 1026], "ζ = 1/2": [35, 71, 89, 97, 100, 107, 110, 116, 155, 157, 166, 172, 179, 183, 190, 202, 204, 226, 236, 253, 257, 261, 287, 298, 304, 319, 323, 346, 358, 365, 382, 387, 390, 394, 438, 439, 459, 475, 481, 486, 488, 497, 508, 518, 522, 547, 554, 570, 581, 582, 585, 613, 668, 718, 741, 748, 751, 760, 779, 785, 796, 801, 802, 807, 878, 883, 887, 903, 909, 914, 950, 964, 968, 969, 1002, 1021, 1024, 1032]}, "(0, 0, ζ)": {"ζ = 0": [-56, 0, 0, 0, 80, 88, 88, 105, 105, 113, 136, 136, 136, 178, 178, 191, 191, 215, 225, 225, 256, 256, 261, 291, 291, 293, 333, 333, 342, 343, 390, 390, 401, 401, 426, 445, 445, 449, 449, 475, 505, 505, 520, 529, 529, 543, 543, 576, 577, 577, 609, 636, 710, 710, 752, 752, 763, 763, 805, 805, 811, 815, 815, 815, 865, 872, 872, 891, 905, 905, 918, 918, 967, 967, 968, 968, 1064, 1074], "ζ = 1/4*": [-41, 43, 43, 71, 74, 86, 86, 107, 107, 114, 130, 130, 139, 177, 177, 188, 188, 207, 230, 230, 252, 252, 260, 275, 299, 299, 328, 328, 342, 343, 392, 392, 399, 399, 443, 446, 446, 449, 449, 473, 507, 507, 523, 523, 524, 551, 551, 562, 573, 573, 617, 633, 711, 711, 754, 754, 761, 761, 807, 807, 810, 813, 813, 813, 870, 872, 872, 888, 907, 907, 916, 916, 967, 967, 968, 968, 1066, 1073], "ζ = 1/2": [41, 41, 74, 74, 74, 74, 112, 112, 115, 115, 115, 115, 169, 169, 181, 181, 181, 181, 241, 241, 241, 241, 260, 260, 315, 315, 315, 315, 342, 342, 395, 395, 395, 395, 448, 448, 448, 448, 465, 465, 514, 514, 514, 514, 538, 538, 563, 563, 563, 563, 627, 627, 713, 713, 758, 758, 758, 758, 810, 810, 810, 810, 810, 810, 872, 872, 879, 879, 912, 912, 912, 912, 967, 967, 967, 967, 1070, 1070]}}, "density_of_states": {"bin_width_cm-1": 100, "percent_of_modes": [6, 13, 11, 12, 10, 12, 3, 10, 9, 9, 4], "percent_imaginary": 0.1}, "mean_frequency_cm-1": null, "zero_point_energy_meV_per_atom": null, "vibrational_entropy_J_per_K_mol_atoms": null, "isochoric_heat_capacity_J_per_K_mol_atoms": null}, "ground_state": {"method": "r²SCAN", "program": "our DFT code", "energy_above_hull_meV_per_atom": 0, "magnetic_order": "none"}, "notes_on_the_results": {"notes": ["For the interpolation, each force constant, apart from the dipoles' part, which is summed by Ewald's method, is shared among its pair's periodic images, with weights that fall as the seventh power of their distance, and the shares are then adjusted to meet Born and Huang's conditions of rotational invariance and zero stress. That leaves the modes at the superlattice's own wavevectors as they were calculated.", "There are imaginary modes at 1 of the 4 wavevectors that were calculated. The lowest calculated mode is 56i cm⁻¹ at Γ. It has 85% of its kinetic energy on N and 15% on Si, and moves the atoms mostly perpendicular to c. N moves furthest. So the crystal would distort at 0 K, unless zero-point motion prevents it. Heat can make such a structure stable, which harmonic phonons can't show.", "The sums over the modes don't count as values, since they need every mode to be real. With every imaginary mode taken as a real one of the same size, the sums over the zone give a mean frequency of 505 cm⁻¹, a zero-point energy of 94.0 meV per atom, and at 298 K an entropy of 14.7 and a heat capacity of 15.6 J/(K·mol of atoms). The lowest gap in the spectrum runs from 367 to 374 cm⁻¹.", "The dispersion's lines are in the reciprocal axes of the conventional cell, and run from Γ up to the wave that doubles the primitive cell. A point with * is interpolated, which is least sure for the lowest branches, and can make a real mode imaginary, or an imaginary one real. At ζ = 0 the longitudinal modes have their shift for that direction."]}, "run_times": {"this_property": ["Our DFT code, r²SCAN single point (26 atoms, 144 k-points): 30 s on 4 vCPUs (AMD EPYC).", "Our DFT code, r²SCAN single point, 78 runs: from 18 s (26 atoms, 144 k-points) to 97 s (52 atoms, 72 k-points) on 16 vCPUs, summing to 60 min.", "Our DFT code, r²SCAN DFPT permittivity and Born charges with their ground state (26 atoms, 48 k-points, further k-points of its own for the field's response): 23 s on 16 vCPUs (AMD EPYC).", "phonopy, phonon spectrum and thermal properties from given force constants (26 atoms): 7 s on 4 vCPUs (AMD EPYC).", "phonopy, phonon spectrum and thermal properties from given force constants (26 atoms): 50 s on 1 vCPU (Intel Xeon).", "phonopy, phonon density of states from given force constants (26 atoms): 12 s on 1 vCPU (Intel Xeon).", "phonopy, phonon dispersion from given force constants (26 atoms): 1 s on 1 vCPU (Intel Xeon).", "Together these used 16 vCPU-hours."]}}